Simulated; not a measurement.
{"formula": "Rb2PdPu3O12", "space_group": "R-3", "property": "orbital make-up of the electronic states", "method": {"name": "r²SCAN+U (U = 1 eV on Pu), with Löwdin's projections of the states", "program": "dft", "known_error": "We haven't tested it with a U on an f shell, and without a U another choice of orbitals often changes a share by 10 to 60% of itself, and typically moves a centre by 0.1 eV, or by 0.3 for an early metal's d and 0.7 for a metal's p."}, "notes": ["The DFT code projects the states on free atoms' orbitals, made orthogonal by Löwdin's method, and our own script averages over energy, so counts and shares are approximate.", "A shell's centre is the mean energy of the middle 80% of its filled states, over all its element's atoms, and its marks are the means around their 10% and 90% points. Its count includes its share of the bonds, so a formally empty shell has one too.", "What a shell has below the lowest energy that is counted, as in the 2s bands of N, O and F, is left out, so its count can be short.", "Energies are from the valence-band top, and states are counted down to −12 eV, or −17 for Rb 4p. A shell may have gaps between its marks, so its centre is a mean and needn't be a level. Weight in a distant band can pull a mark far out, and the centre too.", "The U lowers the filled states of the shell that it acts on and raises the empty ones, so these figures depend on its size.", "In reality the 5f states of Pu are much changed by spin–orbit coupling and by correlation, which are left out, so their figures are only a rough guide.", "The shares of the highest filled and the lowest empty state are means over any states that are degenerate with them. Those within 0.3 eV can differ, since a flatter band nearby can outweigh that state.", "The rest of the states lies in shells that aren't named, such as most elements' outer s, or in no orbital, as between the atoms. Most metals' empty p shells aren't projected on, so their neighbours' counts and shares take in part of that weight.", "The d shell of Pu is wide enough to take in part of the neighbours' states, so its weight in the filled states can be too high.", "These states are calculated without spin–orbit coupling, which would split Rb 4p.", "The remaining notes are on the crystal's structure and ground state.", "With spin–orbit coupling a gap in r²SCAN+U is usually too narrow, so it needn't be nearer the real one than the gap without.", "r²SCAN+U can choose the wrong magnetic order, or give one to a crystal that really has none."], "caution": "The crystal's structure or ground state is in some doubt; see the notes after the results.", "values": {"filled_shells": {"Rb 4p": {"electrons_per_atom": 6.0, "centre_eV": -10.01, "lower_mark_eV": -10.1, "upper_mark_eV": -10.0}, "Pd 4d": {"electrons_per_atom": 7.7, "centre_eV": -3.75, "lower_mark_eV": -5.9, "upper_mark_eV": -0.7}, "Pu 6d": {"electrons_per_atom": 1.6, "centre_eV": -3.74, "lower_mark_eV": -5.2, "upper_mark_eV": -1.9}, "Pu 5f": {"electrons_per_atom": 4.8, "centre_eV": -1.99, "lower_mark_eV": -3.7, "upper_mark_eV": -0.5}, "O 2p": {"electrons_per_atom": 4.5, "centre_eV": -2.77, "lower_mark_eV": -4.8, "upper_mark_eV": -0.9}}, "shares_within_0.3_eV_of_the_valence_band_top_percent": {"Pu 5f": 55, "O 2p": 39, "Pd 4d": 1, "Pu 6d": 1, "the rest": 4}, "shares_within_0.3_eV_of_the_conduction_band_bottom_percent": {"Pu 5f": 63, "O 2p": 22, "Pd 4d": 9, "Pu 6d": 1, "the rest": 5}, "shares_of_the_highest_filled_state_percent": {"Pu 5f": 54, "O 2p": 41, "Pu 6d": 1, "the rest": 4}, "shares_of_the_lowest_empty_state_percent": {"Pu 5f": 89, "O 2p": 9, "the rest": 2}, "other_spins_edge_below_the_valence_band_top_eV": 0.31, "other_spins_edge_above_the_conduction_band_bottom_eV": 0.56, "top_and_bottom_have_opposite_spins": false}, "structure": {"cell": {"a": 7.868, "c": 17.69}, "sites": [["Rb", "6c", 0, 0, 0.3627], ["Pd", "3a", 0, 0, 0], ["Pu", "9d", 0.5, 0, 0.5], ["O", "18f", 0.08, 0.5144, 0.8605], ["O", "18f", 0.0874, 0.545, 0.607]], "relaxed_in": "r²SCAN+U (U = 1 eV on Pu)", "starting_structure": "a calculated one from the Alexandria database"}, "ground_state": {"method": "r²SCAN+U", "program": "dft", "energy_above_hull_meV_per_atom": 103, "magnetic_order": "ferromagnetic"}, "notes_on_the_results": {"notes": ["The highest energy at which Rb 4p holds most of the states is −9.94 eV, and the next band begins 3.65 eV above that.", "The remaining notes are on the crystal's structure and ground state.", "The crystal's relaxation began in space group R-3m with 18 atoms in the primitive cell, and didn't keep that symmetry.", "The ground state's moments on plutonium are the spins alone, without the orbital moments that spin–orbit coupling brings. The real moments on plutonium, and their order, may be quite different, or they may vanish.", "The electrons with a U may settle in several states, and this is the lowest that a search found in this cell. An order of f orbitals can distort a crystal far more here than it really does."]}, "run_times": {"this_property": ["r²SCAN+U single point with density of states (18 atoms, 4×4×4 k-mesh, 9×9×9 k-mesh for the density of states, spin-polarised): 2.3 min on 16 vCPUs (Intel Xeon)."]}}